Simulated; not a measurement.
{"formula": "Sr5Zn4Ga", "space_group": "P4/mmm", "property": "optical response and colour of a metal", "method": {"name": "r²SCAN", "program": "dft", "known_error": "In our tests on 21 metals, its reflectance near 633 nm missed the measured one by 4 percentage points in the median, but by 19 to 28 in copper, TiN and AuAl₂, and in an earlier test by 38 in VN."}, "notes": ["The spectrum is that of independent particles, without local fields or spin–orbit coupling. The free electrons' damping isn't calculated, but taken as 0.1 eV. The transitions between bands are smeared by 0.1 eV, and their lifetimes, which would smooth peaks and dips, are left out.", "A reflectance is a flat surface's at normal incidence, and the colour is that of its mirror reflection in daylight. They and ε are means over polarisations. The film is free-standing and has that mean ε, and the sunlight is AM1.5G. The sphere is far smaller than the wavelength, and a value for a range is a mean over photon energy. The dip is the lowest clear local minimum from 390 to 750 nm, and its place is only rough.", "The lowest plasmon is taken as the first energy at which ε₁ rises through zero with an ε₂ under 2, or under 5 if that zero is sharp. The strongest peak of energy loss can lie far higher. Over 8 eV ε₁ often grazes zero, so the plasmon can be many eV wide, and another zero could have counted. Its energy hasn't been tested against measurement."], "structure": {"cell": {"a": 3.875, "c": 19.497}, "sites": [["Sr", "1a", 0, 0, 0], ["Sr", "2g", 0, 0, 0.2005], ["Sr", "2g", 0, 0, 0.4005], ["Zn", "2h", 0.5, 0.5, 0.099], ["Zn", "2h", 0.5, 0.5, 0.3005], ["Ga", "1d", 0.5, 0.5, 0.5]], "relaxed_in": "r²SCAN", "starting_structure": "a calculated one from the Alexandria database"}, "values": {"unscreened_plasma_energy_of_free_electrons_eV": 4.51, "least_unscreened_plasma_energy_over_polarisations_eV": 4.02, "polarisation_of_plasmon_and_onset": "across c", "lowest_plasmon_eV": 9.64, "interband_onset_eV": null, "reflectance_percent": {"450 nm": 64, "550 nm": 63, "633 nm": 62, "650 nm": 61}, "permittivity_at_633_nm": {"ε1": -7.8, "ε2": 13}, "dip_in_reflectance": {"wavelength_nm": 700, "reflectance_percent": 59}, "interband_ε2": {"0.5 eV": 66, "0.75 eV": 44, "1 eV": 20, "1.25 eV": 12, "1.5 eV": 11, "2 eV": 12, "3 eV": 4.0, "5 eV": 4.8}, "plasmonic_quality_−ε1/ε2_at_633_nm": 0.62, "colour_CIELAB": {"L*": 83, "a*": -1, "b*": 0, "C*": 1}, "sunlight_absorbed_by_an_opaque_piece_percent": 32, "daylight_through_a_10_nm_film_percent": 38, "width_of_hyperbolic_range_eV": 0.0, "absorption_of_a_small_sphere_in_water_um2_per_um3": {"400 to 700 nm": 36, "700 to 1350 nm": 7.1}, "mean_interband_ε2_from_800_to_2500_nm": 28}, "ground_state": {"method": "r²SCAN", "program": "dft", "energy_above_hull_meV_per_atom": 54, "magnetic_order": "none"}, "notes_on_the_results": {"notes": ["The free electrons' plasma energy is 4.51 eV (4.7 across c and 4.0 along c). The plasmon is given for light polarised across c, where the crystal conducts best. With the transitions between bands, the lowest plasmon lies at 9.64 eV, where that polarisation's ε₁ rises through zero and ε₂, with the free electrons' part, is 0.62.", "Up to 8 eV, the mean ε₂ of the transitions between bands has a local peak of 4.8 at 5.0 eV. For light polarised across c, the ε₂ of the transitions between bands is already over 1 at 0.3 eV, the lowest energy that is looked at, so no onset is given. A clear window, in which it stays under 1 just above the plasmon, is looked for only where the plasmon lies under 5 eV.", "Between 0.5 and 5 eV, a small sphere of it in water absorbs with its most prominent peak at 3.28 eV, where its cross-section for each volume is 95 μm² per μm³ and ε is −2.8 + 3.5i. The sphere's plasmon needs ε₁ near −3.5 and a small ε₂."]}, "run_times": {"this_property": ["r²SCAN single point with independent-particle optics (10 atoms, 256 k-points, 128-point k-mesh for the optics, 167 bands, k·p interpolation between the k-points): 1.7 min on 4 vCPUs (AMD EPYC)."]}}